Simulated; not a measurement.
{"material": "amorphous SiO₂/largely crystalline HfO₂ with an oxide layer of 50% Ac and 50% Ge", "family": "dipole layers between amorphous silica and largely crystalline hafnia", "design": {"dopant": "Ge", "codopant": "Ac", "share": 50}, "added_cations_1e14_per_cm2": {"Ac": 3.63, "Ge": 3.63}, "method": "Learned potentials made this structure. NEP89 quenched the two films, and PET-MAD relaxed them, and then, with every mass set to 25 u, melted the middle of the stack at 5000 K, held it at 3200 K for 4.5 ps, cooled it to 1400 K in 9 ps and then to 100 K, and relaxed it. r²SCAN at 500 eV (PAW, Γ point, dipole correction) then relaxed it for up to 12 steps, towards 0.12 eV/Å. Atoms tagged 0 stayed where the potentials put them, and those tagged 2 moved as one body. The undoped stacks' and crystalline oxides' values were calculated beforehand in the DFT code, with the same PAW files. A threshold shift is the vacuum step of a blank, which is the same stack with a layer of HfO₂, less this stack's.", "check_against_measurements": "This method missed its check: for six elements, differences between mean shifts were 0.32 V off, where 0.25 was allowed and predicting no change gives 0.44. That supports a large change's direction, and not its size. The other quantities are unchecked. No measured shift was compared for Ac. No measured shift was compared for Ge.", "limits": "There is no silicon channel, gate metal or fixed charge, and the layer was put at the interface by hand. The potentials have no explicit long-range electrostatics. PET-MAD's energies favour large dipoles more than r²SCAN's do, so it probably exaggerates differences between layers. The slab's free faces can set its gap. The melt's height is fixed by an assumed volume for each oxide, which the added thickness mostly repeats.", "note": "This is one small glass. Its step scatters from glass to glass by 0.6 to 1.2 V, depending on the layer, so only the mean of many is a prediction. A state's shares are as the DFT code divides it among the atoms, and another division would give other shares.", "zero_of_the_shifts": "The blank only adds HfO₂ to HfO₂, which should shift nothing, yet its vacuum step lies 0.26 ± 0.05 V from that of the stack with no layer, for an unknown cause. So the zero of these shifts is unsure by about that much, and those from the blank were mostly more negative than the measured ones.", "threshold_shift_of_all_cells_V": {"mean": -0.442, "standard_error": 0.082, "cells": 124, "mean_from_the_stack_with_no_layer": -0.177}, "r2SCAN": {"vacuum_step_hafnia_less_silica_eV": -1.054, "slab_gap_eV": 3.83, "highest_filled_state_shares": {"Si": 0.0, "O": 0.94, "Hf": 0.06, "Ge": 0.0, "Ac": 0.0}, "lowest_empty_state_shares": {"Si": 0.02, "O": 0.53, "Hf": 0.32, "Ge": 0.05, "Ac": 0.08}, "threshold_shift_V": -0.213, "largest_force_left_eV_per_angstrom": 0.225, "dopants": {"Ac": {"effective_coordination_number": 6.03, "oxygen_bond_angstrom": 2.568, "share_of_its_oxygens_on_Si": 0.26, "share_of_its_oxygens_on_Hf": 0.65}, "Ge": {"effective_coordination_number": 3.96, "oxygen_bond_angstrom": 1.766, "share_of_its_oxygens_on_Si": 0.27, "share_of_its_oxygens_on_Hf": 0.47}}, "Si_O_Si_bridges": 43, "oxygens_on_one_Si": 10, "O_O_bonds": 0}, "structure_from_the_learned_potentials": {"cell_angstrom": [10.5, 10.5, 30.0], "elements": "Si O Si O O O O O O Si O O Si O O O Si O O O Si O O O Si O O O O O Si O Si Si Si Si Si Si O O O O O Si Si O O O Si O O Si O Si Si O O Si O Si O O O O Si O O O O O Si O O O O Hf O O O O Hf O O Hf O Hf Hf O O O O O Hf O Hf O Hf O Hf Hf Hf O Hf O Hf O Hf O Hf O O Hf O O Hf O Hf O O O O O O Hf Hf Hf Hf O O O O Hf O O O O O O O O O Hf O O Ge O Ge Ac O Ge O O Ac O O O Ac Ac O O O O O O O Ge", "tags": "1101011001111011100000001111101011110001110010010010100110011011100100011222211212221212111121121112121222112221121122111211122112222222111122121111111111111111111111", "positions_angstrom": [[8.036, 2.439, 14.825], [7.02, 1.701, 13.752], [9.562, 9.841, 6.723], [0.267, 5.34, 10.842], [8.583, 8.67, 6.115], [0.325, 2.343, 11.811], [4.569, 1.359, 10.428], [3.155, 3.699, 8.278], [9.185, 4.072, 6.018], [4.329, 7.185, 10.809], [1.408, 10.346, 10.342], [0.714, 7.472, 12.158], [7.435, 7.188, 9.802], [2.905, 9.26, 8.011], [3.468, 8.513, 10.405], [9.034, 3.548, 10.526], [2.154, 9.029, 9.564], [1.441, 1.63, 7.714], [7.373, 2.01, 6.198], [2.531, 6.176, 7.728], [7.741, 3.559, 6.649], [5.068, 5.57, 8.008], [2.299, 7.861, 5.787], [6.284, 1.317, 8.469], [1.168, 0.873, 11.653], [1.363, 3.184, 9.979], [8.96, 7.432, 10.488], [4.416, 3.016, 12.484], [7.418, 9.634, 13.27], [8.574, 0.166, 7.74], [7.277, 8.691, 14.611], [7.752, 3.458, 8.305], [0.255, 1.276, 14.225], [6.116, 1.622, 10.049], [4.155, 1.53, 12.002], [6.685, 0.468, 12.71], [7.122, 0.737, 7.213], [2.515, 6.272, 6.11], [0.587, 4.054, 7.734], [0.39, 0.247, 12.951], [2.643, 1.1, 12.194], [3.729, 5.844, 10.07], [2.121, 0.061, 5.81], [1.067, 1.28, 6.145], [7.686, 4.01, 9.778], [4.037, 5.784, 5.634], [10.129, 0.573, 5.81], [1.015, 7.811, 9.648], [3.575, 5.255, 8.562], [0.416, 9.106, 7.235], [8.006, 1.632, 16.239], [7.108, 8.424, 6.814], [7.492, 3.956, 14.955], [5.492, 5.781, 6.447], [1.964, 9.177, 6.685], [5.613, 8.693, 14.81], [5.064, 0.425, 12.831], [1.657, 3.068, 8.45], [7.347, 8.009, 8.373], [0.097, 3.685, 10.857], [7.443, 5.581, 9.711], [6.373, 9.893, 6.654], [5.968, 7.433, 10.621], [7.856, 9.496, 15.931], [0.065, 6.998, 10.735], [0.985, 2.749, 5.436], [1.237, 5.369, 5.562], [7.029, 0.75, 11.134], [6.233, 7.219, 6.181], [6.572, 4.59, 6.121], [0.334, 4.105, 6.133], [6.458, 3.185, 10.431], [2.614, 2.484, 17.396], [2.274, 8.209, 22.744], [0.511, 3.276, 24.559], [4.023, 7.096, 23.03], [5.768, 5.689, 22.545], [0.68, 1.688, 20.637], [4.04, 1.216, 20.884], [7.527, 0.469, 24.496], [5.925, 10.475, 20.512], [4.019, 3.28, 24.557], [0.517, 0.467, 24.502], [4.017, 1.845, 23.032], [2.932, 4.274, 19.32], [0.523, 7.093, 23.037], [9.27, 5.656, 20.306], [7.515, 3.278, 24.555], [4.293, 2.873, 15.391], [6.098, 4.072, 20.184], [5.504, 8.63, 17.486], [3.272, 7.992, 16.583], [9.265, 4.428, 24.132], [7.645, 9.664, 20.927], [5.738, 5.938, 20.41], [2.261, 0.432, 22.547], [9.179, 0.24, 20.379], [7.541, 6.655, 20.828], [7.127, 2.802, 19.096], [2.265, 4.428, 24.132], [2.219, 0.418, 20.498], [5.767, 2.96, 22.737], [0.294, 8.248, 19.056], [4.015, 5.719, 24.498], [0.513, 1.842, 23.03], [4.029, 8.528, 24.559], [9.258, 10.455, 17.09], [0.488, 9.631, 20.501], [5.768, 4.429, 24.126], [7.522, 8.528, 24.557], [5.773, 8.212, 22.735], [1.775, 9.147, 15.795], [7.622, 1.764, 20.838], [9.266, 5.688, 22.551], [3.909, 8.097, 18.801], [9.556, 6.691, 18.608], [9.276, 9.681, 24.128], [9.276, 8.21, 22.744], [3.886, 6.682, 20.912], [0.626, 9.504, 17.478], [9.256, 1.417, 18.556], [0.528, 8.525, 24.564], [3.159, 0.26, 15.811], [4.072, 4.356, 17.691], [2.09, 5.703, 20.427], [7.518, 1.844, 23.026], [5.776, 9.678, 24.127], [4.896, 6.096, 18.53], [0.643, 7.371, 15.857], [5.77, 0.436, 22.545], [7.514, 5.721, 24.504], [7.523, 7.095, 23.031], [4.02, 0.469, 24.5], [2.264, 2.956, 22.747], [9.271, 0.435, 22.541], [2.259, 5.684, 22.549], [0.369, 6.948, 20.888], [5.36, 6.01, 15.869], [5.197, 8.71, 20.129], [2.028, 5.708, 14.018], [0.517, 5.717, 24.509], [2.274, 9.678, 24.132], [0.432, 4.485, 20.302], [9.265, 2.963, 22.739], [2.198, 7.193, 13.067], [5.769, 3.241, 17.633], [2.816, 1.992, 15.728], [0.492, 3.19, 18.373], [2.642, 5.148, 16.569], [4.955, 7.678, 16.109], [2.906, 9.8, 19.007], [9.506, 2.288, 14.192], [8.322, 5.82, 16.5], [7.835, 7.204, 14.618], [0.146, 0.232, 15.476], [1.521, 2.26, 14.586], [5.632, 0.595, 16.519], [5.209, 4.536, 13.907], [10.442, 4.735, 16.193], [9.012, 9.368, 18.746], [2.361, 8.636, 13.971], [3.864, 6.853, 12.373], [2.053, 7.108, 18.948], [8.58, 4.238, 18.85], [6.324, 0.843, 18.725], [1.289, 5.759, 15.673]]}, "structure_after_r2SCAN": {"cell_angstrom": [10.5, 10.5, 30.0], "elements": "Si O Si O O O O O O Si O O Si O O O Si O O O Si O O O Si O O O O O Si O Si Si Si Si Si Si O O O O O Si Si O O O Si O O Si O Si Si O O Si O Si O O O O Si O O O O O Si O O O O Hf O O O O Hf O O Hf O Hf Hf O O O O O Hf O Hf O Hf O Hf Hf Hf O Hf O Hf O Hf O Hf O O Hf O O Hf O Hf O O O O O O Hf Hf Hf Hf O O O O Hf O O O O O O O O O Hf O O Ge O Ge Ac O Ge O O Ac O O O Ac Ac O O O O O O O Ge", "tags": "1101011001111011100000001111101011110001110010010010100110011011100100011222211212221212111121121112121222112221121122111211122112222222111122121111111111111111111111", "positions_angstrom": [[7.93, 2.347, 14.821], [6.803, 1.712, 13.795], [9.562, 9.841, 6.723], [0.201, 5.284, 10.779], [8.583, 8.67, 6.115], [0.16, 2.238, 11.693], [4.465, 1.449, 10.383], [3.155, 3.699, 8.278], [9.185, 4.072, 6.018], [4.326, 7.187, 10.815], [1.394, 10.317, 10.327], [0.707, 7.316, 12.168], [7.424, 7.198, 9.81], [2.905, 9.26, 8.011], [3.472, 8.511, 10.386], [8.933, 3.553, 10.542], [2.146, 9.007, 9.575], [1.441, 1.63, 7.714], [7.373, 2.01, 6.198], [2.531, 6.176, 7.728], [7.741, 3.559, 6.649], [5.068, 5.57, 8.008], [2.299, 7.861, 5.787], [6.284, 1.317, 8.469], [1.093, 0.844, 11.625], [1.328, 3.177, 9.97], [8.954, 7.419, 10.481], [4.404, 3.12, 12.465], [7.208, 9.678, 13.273], [8.574, 0.166, 7.74], [7.099, 8.607, 14.51], [7.752, 3.458, 8.305], [0.084, 1.069, 14.222], [6.023, 1.669, 10.033], [4.053, 1.659, 11.97], [6.504, 0.519, 12.702], [7.122, 0.737, 7.213], [2.515, 6.272, 6.11], [0.587, 4.054, 7.734], [0.35, 0.139, 12.901], [2.527, 1.273, 12.144], [3.712, 5.858, 10.058], [2.121, 0.061, 5.81], [1.067, 1.28, 6.145], [7.614, 4.032, 9.767], [4.037, 5.784, 5.634], [10.129, 0.573, 5.81], [1.013, 7.781, 9.66], [3.575, 5.255, 8.562], [0.416, 9.106, 7.235], [7.876, 1.454, 16.187], [7.108, 8.424, 6.814], [7.517, 3.885, 15.037], [5.492, 5.781, 6.447], [1.964, 9.177, 6.685], [5.456, 8.611, 14.862], [4.89, 0.459, 12.754], [1.657, 3.068, 8.45], [7.347, 8.009, 8.373], [0.012, 3.631, 10.81], [7.412, 5.602, 9.668], [6.373, 9.893, 6.654], [5.959, 7.456, 10.606], [7.651, 9.266, 15.936], [0.048, 6.944, 10.727], [0.985, 2.749, 5.436], [1.237, 5.369, 5.562], [6.918, 0.823, 11.147], [6.233, 7.219, 6.181], [6.572, 4.59, 6.121], [0.334, 4.105, 6.133], [6.349, 3.239, 10.349], [2.426, 2.374, 17.45], [1.812, 8.049, 22.758], [0.049, 3.116, 24.574], [3.561, 6.935, 23.045], [5.307, 5.529, 22.559], [0.3, 1.518, 20.666], [3.532, 1.095, 20.864], [7.066, 0.309, 24.51], [5.415, 10.458, 20.488], [3.557, 3.12, 24.572], [0.056, 0.307, 24.516], [3.555, 1.684, 23.047], [2.465, 4.041, 19.446], [0.061, 6.933, 23.052], [8.863, 5.57, 20.235], [7.053, 3.118, 24.569], [4.092, 2.182, 15.209], [5.351, 3.774, 19.871], [5.111, 8.629, 17.64], [3.106, 7.675, 16.541], [8.804, 4.268, 24.147], [7.099, 9.522, 20.846], [5.274, 5.631, 20.439], [1.8, 0.272, 22.562], [8.687, 0.053, 20.38], [7.05, 6.403, 20.806], [6.797, 2.604, 18.989], [1.803, 4.267, 24.147], [1.744, 0.172, 20.542], [5.305, 2.8, 22.752], [0.045, 8.162, 19.13], [3.554, 5.559, 24.513], [0.051, 1.682, 23.045], [3.568, 8.368, 24.573], [8.98, 10.256, 17.054], [-0.029, 9.489, 20.672], [5.306, 4.269, 24.141], [7.061, 8.368, 24.571], [5.312, 8.052, 22.75], [1.545, 8.829, 15.792], [7.126, 1.667, 20.839], [8.804, 5.528, 22.566], [3.456, 7.886, 18.797], [9.274, 6.58, 18.588], [8.814, 9.52, 24.142], [8.815, 8.05, 22.758], [3.483, 6.505, 20.933], [0.09, 8.959, 17.237], [8.802, 1.267, 18.598], [0.066, 8.365, 24.579], [2.789, -0.05, 16.116], [3.858, 4.023, 18.006], [1.649, 5.524, 20.465], [7.057, 1.684, 23.041], [5.314, 9.517, 24.142], [4.458, 5.989, 18.597], [0.606, 6.921, 15.694], [5.309, 0.276, 22.559], [7.052, 5.561, 24.519], [7.061, 6.935, 23.046], [3.558, 0.309, 24.515], [1.802, 2.796, 22.762], [8.81, 0.275, 22.555], [1.798, 5.524, 22.563], [-0.01, 6.833, 20.912], [5.744, 6.11, 16.03], [4.337, 8.868, 20.233], [2.185, 5.512, 13.961], [0.055, 5.557, 24.524], [1.813, 9.518, 24.147], [-0.016, 4.36, 20.369], [8.803, 2.802, 22.753], [2.204, 7.057, 13.06], [5.51, 3.041, 17.418], [2.559, 1.678, 15.837], [0.152, 2.99, 18.483], [3.05, 4.825, 16.315], [4.895, 7.589, 16.238], [1.977, 9.342, 19.024], [9.345, 2.088, 14.098], [8.553, 5.924, 16.167], [7.82, 7.223, 14.282], [-0.094, 0.009, 15.443], [1.326, 2.035, 14.666], [5.43, 0.433, 16.364], [4.894, 4.316, 14.378], [10.7, 4.395, 16.297], [8.731, 9.246, 18.784], [2.231, 8.504, 13.978], [3.863, 6.876, 12.365], [1.662, 6.774, 18.884], [8.183, 4.096, 18.955], [5.884, 0.748, 18.694], [1.491, 5.402, 15.656]]}, "run_times": ["melt and quench of 2 cells with the learned potential PET-MAD, 64 runs (166 atoms): 2,563 to 6,130 s each on 4 vCPUs (AMD EPYC, Intel Xeon).", "r²SCAN relaxation, 128 runs (166 atoms): 280 to 3,673 s each on 16 vCPUs (AMD EPYC, Intel Xeon).", "HSE06 single point, 4 runs (166 atoms): 729 to 1,142 s each on 16 vCPUs (AMD EPYC)."]}